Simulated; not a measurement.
{"formula": "AuAl2", "space_group": "Fm-3m", "property": "orbital make-up of the electronic states", "method": {"name": "r²SCAN, with Löwdin's projections of the states", "program": "our DFT code", "known_error": "In our tests on 61 crystals, our DFT code and VASP agreed within 0.05 eV on a centre and 1 point on a share nine times in ten, but another choice of orbitals often changes a share by 10 to 60% of itself, and typically moves a centre by 0.1 eV, or by 0.3 for an early metal's d and 0.7 for a metal's p."}, "notes": ["Our DFT code projects the states on free atoms' orbitals, made orthogonal by Löwdin's method, and our own script averages over energy, so counts and shares are approximate.", "A shell's centre is the mean energy of the middle 80% of its filled states, over all its element's atoms, and its marks are the means around their 10% and 90% points. Its count includes its share of the bonds, so a formally empty shell has one too.", "Energies are from the Fermi level, and states are counted down to −12 eV, or −17 for Al 3p. A shell may have gaps between its marks, so its centre is a mean and needn't be a level. Weight in a distant band can pull a mark far out, and the centre too.", "Densities of states are of both spins, and are converged to about 5%, except beside narrow peaks and in dips. Those at the Fermi level are averaged over about 0.1 eV, so beside a steep edge they take in its tail.", "The rest of the states lies in shells that aren't named, such as most elements' outer s, or in no orbital, as between the atoms. Most metals' empty p shells aren't projected on, so their neighbours' counts and shares take in part of that weight.", "These states are calculated without spin–orbit coupling, which would split Au 5d."], "structure": {"cell": {"a": 6.01}, "sites": [["Au", "4a", 0, 0, 0], ["Al", "8c", 0.25, 0.25, 0.25]], "relaxed_in": "r²SCAN", "starting_structure": "a measured one from the Crystallography Open Database"}, "values": {"filled_shells": {"Au 5d": {"electrons_per_atom": 9.5, "centre_eV": -6.29, "lower_mark_eV": -7.3, "upper_mark_eV": -5.1}, "Al 3p": {"electrons_per_atom": 2.2, "centre_eV": -3.8, "lower_mark_eV": -8.2, "upper_mark_eV": -0.6}}, "states_at_the_fermi_level_per_eV_per_atom": 0.29, "mean_states_per_eV_per_atom_in_ranges_from_the_fermi_level": {"−1.5 to 0 eV": 0.35, "−0.3 to 0 eV": 0.31, "0 to 0.3 eV": 0.29, "0 to 1.5 eV": 0.18}, "shares_at_the_fermi_level_percent": {"Al 3p": 74, "Au 5d": 6, "the rest": 20}, "states_at_the_fermi_level_per_eV_per_atom_of_its_element": {"Au 5d": 0.052, "Al 3p": 0.33}}, "ground_state": {"method": "r²SCAN", "program": "our DFT code", "energy_above_hull_meV_per_atom": 0, "magnetic_order": "none"}, "notes_on_the_results": {"notes": ["Within 1.5 eV of the Fermi level the density of states, per eV and atom and averaged over about 0.1 eV, is highest (0.39) at the lower end of that range. Within 1.5 eV of the Fermi level it is lowest (0.089) at the upper end of that range."]}, "run_times": {"this_property": ["Our DFT code, r²SCAN single point with density of states (3 atoms, 10×10×10 k-mesh, 19×19×19 k-mesh for the density of states): 3 s on 4 vCPUs (AMD EPYC)."]}}